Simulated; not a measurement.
{"series": "Ions by the loss of NMe2 from M(NMe2)2, in the gas", "what_changes": "the central atom, M", "about": "These values are gathered from the members' own records, and the series may have further members that aren't given here. A pair of members is compared in the methods that have both. The methods disagree on it if two put it in opposite orders, each by more than any stated margin, and it's otherwise too close to tell if one is within that margin. Signs are counted likewise. A percentage is null where the mean size is within the margin. Agreement between methods doesn't show that they're right.", "quantities": [{"quantity": "the threshold at 0 K of dissociative attachment, with the electron on what is lost, in eV", "methods_and_checks": ["A threshold is the least energy that an electron has to bring for the parts at rest, with no barrier or resonance calculated, and a negative one means that the step gives out energy. Single points in PySCF, in a triple-zeta basis with diffuse functions (quadruple zeta for CCSD(T)), on ωB97X-D3(BJ) structures, with a shared spin–orbit shift and, unless the value is vertical, zero-point energy. A member may never have been made. Each ion has the lowest form that any start reached. Other isomers weren't searched for, and may lie lower. Thresholds of attachment aren't checked against measurements."], "members": [{"member": "e⁻ + Mg(NMe2)2 → Mg(NMe2) + NMe2⁻", "ωB97M-V": 2.44, "PBE0-D3(BJ)": 2.23, "r²SCAN-D4": 2.14, "B2GP-PLYP-D3(BJ)": 2.38, "CCSD(T)": 2.45}, {"member": "e⁻ + Ti(NMe2)2 → Ti(NMe2) + NMe2⁻", "note": "The doublet of Ti(NMe2) lies too close to its quartet to be sure of its spin.", "ωB97M-V": 2.99, "PBE0-D3(BJ)": 3.03, "r²SCAN-D4": 3.08, "B2GP-PLYP-D3(BJ)": 3.16, "CCSD(T)": 3.29}, {"member": "e⁻ + Zr(NMe2)2 → Zr(NMe2) + NMe2⁻", "note": "The methods disagree on the spin of Zr(NMe2)2: the triplet is lower in r²SCAN-D4, by up to 0.03 eV. The relaxed Zr(NMe2)2 is taken as the singlet in every method. The methods disagree on the spin of Zr(NMe2): the quartet is lower in r²SCAN-D4, by up to 0.06 eV. The relaxed Zr(NMe2) is taken as the doublet in every method. Its own record has more doubts.", "ωB97M-V": 3.29, "PBE0-D3(BJ)": 3.47, "r²SCAN-D4": 3.43, "B2GP-PLYP-D3(BJ)": 3.4, "CCSD(T)": 3.33}, {"member": "e⁻ + Hf(NMe2)2 → Hf(NMe2) + NMe2⁻", "ωB97M-V": 3.42, "PBE0-D3(BJ)": 3.42, "r²SCAN-D4": 3.29, "B2GP-PLYP-D3(BJ)": 3.55, "CCSD(T)": 3.55}, {"member": "e⁻ + V(NMe2)2 → V(NMe2) + NMe2⁻", "ωB97M-V": 2.7, "PBE0-D3(BJ)": 2.67, "r²SCAN-D4": 2.71, "B2GP-PLYP-D3(BJ)": 2.81, "CCSD(T)": 2.99}, {"member": "e⁻ + Nb(NMe2)2 → Nb(NMe2) + NMe2⁻", "ωB97M-V": 3.07, "PBE0-D3(BJ)": 3.04, "r²SCAN-D4": 2.97, "B2GP-PLYP-D3(BJ)": 3.24, "CCSD(T)": 3.24}, {"member": "e⁻ + Ta(NMe2)2 → Ta(NMe2) + NMe2⁻", "note": "In the reference determinant of B2GP-PLYP-D3(BJ), Ta(NMe2) is a mixture of spins (⟨S²⟩ is 2.19, against 2.00 for a pure triplet), which makes B2GP-PLYP-D3(BJ) less sure.", "ωB97M-V": 3.41, "PBE0-D3(BJ)": 3.44, "r²SCAN-D4": 3.29, "B2GP-PLYP-D3(BJ)": 3.62, "CCSD(T)": 3.51}, {"member": "e⁻ + Mo(NMe2)2 → Mo(NMe2) + NMe2⁻", "ωB97M-V": 2.65, "PBE0-D3(BJ)": 2.69, "r²SCAN-D4": 2.62, "B2GP-PLYP-D3(BJ)": 2.86, "CCSD(T)": 2.85}, {"member": "e⁻ + Ru(NMe2)2 → Ru(NMe2) + NMe2⁻", "ωB97M-V": 2.32, "PBE0-D3(BJ)": 2.41, "r²SCAN-D4": 2.52, "B2GP-PLYP-D3(BJ)": 2.56, "CCSD(T)": 2.59}, {"member": "e⁻ + Co(NMe2)2 → Co(NMe2) + NMe2⁻", "note": "The methods disagree on the spin of Co(NMe2): the quintet is lower in B2GP-PLYP-D3(BJ), by up to 0.04 eV. The relaxed Co(NMe2) is taken as the triplet in every method. In ωB97M-V, Co(NMe2) is a mixture of spins (⟨S²⟩ is 2.20, against 2.00 for a pure triplet), and no energy is corrected for that. Its own record has more doubts.", "ωB97M-V": 2.39, "PBE0-D3(BJ)": 2.55, "r²SCAN-D4": 2.5, "B2GP-PLYP-D3(BJ)": 2.72, "CCSD(T)": 2.64}, {"member": "e⁻ + Rh(NMe2)2 → Rh(NMe2) + NMe2⁻", "note": "ωB97M-V is 0.43 eV from CCSD(T) for this value, so the main value is unsure.", "ωB97M-V": 2.03, "PBE0-D3(BJ)": 2.2, "r²SCAN-D4": 2.34, "B2GP-PLYP-D3(BJ)": 2.43, "CCSD(T)": 2.47}, {"member": "e⁻ + Ir(NMe2)2 → Ir(NMe2) + NMe2⁻", "ωB97M-V": 2.82, "PBE0-D3(BJ)": 2.97, "r²SCAN-D4": 3.03, "B2GP-PLYP-D3(BJ)": 3.07, "CCSD(T)": 3.09}, {"member": "e⁻ + Ni(NMe2)2 → Ni(NMe2) + NMe2⁻", "note": "The methods disagree on the spin of Ni(NMe2)2: the singlet is lower in r²SCAN-D4, by up to 0.10 eV. The relaxed Ni(NMe2)2 is taken as the triplet in every method. In the reference determinant of CCSD(T), Ni(NMe2) is a mixture of spins (⟨S²⟩ is 1.38, against 0.75 for a pure doublet), which makes CCSD(T) and B2GP-PLYP-D3(BJ) less sure. Its own record has more doubts.", "ωB97M-V": 2.33, "PBE0-D3(BJ)": 2.49, "r²SCAN-D4": 2.52, "B2GP-PLYP-D3(BJ)": 2.83, "CCSD(T)": 2.54}, {"member": "e⁻ + Cu(NMe2)2 → Cu(NMe2) + NMe2⁻", "ωB97M-V": 1.98, "PBE0-D3(BJ)": 2.26, "r²SCAN-D4": 2.61, "B2GP-PLYP-D3(BJ)": 1.41}, {"member": "e⁻ + Zn(NMe2)2 → Zn(NMe2) + NMe2⁻", "ωB97M-V": 2.5, "PBE0-D3(BJ)": 2.41, "r²SCAN-D4": 2.33, "B2GP-PLYP-D3(BJ)": 2.52}, {"member": "e⁻ + B(NMe2)2 → B(NMe2) + NMe2⁻", "ωB97M-V": 2.69, "PBE0-D3(BJ)": 3.06, "r²SCAN-D4": 3.02, "B2GP-PLYP-D3(BJ)": 2.87, "CCSD(T)": 2.71}, {"member": "e⁻ + Al(NMe2)2 → Al(NMe2) + NMe2⁻", "ωB97M-V": 1.33, "PBE0-D3(BJ)": 1.57, "r²SCAN-D4": 1.66, "B2GP-PLYP-D3(BJ)": 1.55, "CCSD(T)": 1.5}, {"member": "e⁻ + Ga(NMe2)2 → Ga(NMe2) + NMe2⁻", "ωB97M-V": 0.48, "PBE0-D3(BJ)": 0.6, "r²SCAN-D4": 0.64, "B2GP-PLYP-D3(BJ)": 0.61, "CCSD(T)": 0.59}, {"member": "e⁻ + In(NMe2)2 → In(NMe2) + NMe2⁻", "ωB97M-V": 0.12, "PBE0-D3(BJ)": 0.19, "r²SCAN-D4": 0.26, "B2GP-PLYP-D3(BJ)": 0.12, "CCSD(T)": 0.13}, {"member": "e⁻ + Si(NMe2)2 → Si(NMe2) + NMe2⁻", "ωB97M-V": 3.13, "PBE0-D3(BJ)": 2.98, "r²SCAN-D4": 2.86, "B2GP-PLYP-D3(BJ)": 3.06, "CCSD(T)": 3.07}, {"member": "e⁻ + Ge(NMe2)2 → Ge(NMe2) + NMe2⁻", "ωB97M-V": 2.41, "PBE0-D3(BJ)": 2.37, "r²SCAN-D4": 2.28, "B2GP-PLYP-D3(BJ)": 2.47, "CCSD(T)": 2.46}, {"member": "e⁻ + Sn(NMe2)2 → Sn(NMe2) + NMe2⁻", "ωB97M-V": 2.05, "PBE0-D3(BJ)": 2.01, "r²SCAN-D4": 1.94, "B2GP-PLYP-D3(BJ)": 2.11, "CCSD(T)": 2.11}, {"member": "e⁻ + P(NMe2)2 → P(NMe2) + NMe2⁻", "note": "In the reference determinant of CCSD(T), P(NMe2) is a mixture of spins (⟨S²⟩ is 0.63, against 0.00 for a pure singlet), which makes CCSD(T) less sure.", "ωB97M-V": 2.25, "PBE0-D3(BJ)": 2.34, "r²SCAN-D4": 2.23, "B2GP-PLYP-D3(BJ)": 2.31, "CCSD(T)": 2.25}, {"member": "e⁻ + As(NMe2)2 → As(NMe2) + NMe2⁻", "note": "The singlet of As(NMe2) lies too close to its triplet to be sure of its spin.", "ωB97M-V": 1.88, "PBE0-D3(BJ)": 1.87, "r²SCAN-D4": 1.76, "B2GP-PLYP-D3(BJ)": 1.88, "CCSD(T)": 1.87}, {"member": "e⁻ + Sb(NMe2)2 → Sb(NMe2) + NMe2⁻", "note": "The singlet of Sb(NMe2) lies too close to its triplet to be sure of its spin.", "ωB97M-V": 1.6, "PBE0-D3(BJ)": 1.6, "r²SCAN-D4": 1.49, "B2GP-PLYP-D3(BJ)": 1.62, "CCSD(T)": 1.6}, {"member": "e⁻ + Bi(NMe2)2 → Bi(NMe2) + NMe2⁻", "note": "The singlet of Bi(NMe2) lies too close to its triplet to be sure of its spin.", "ωB97M-V": 0.97, "PBE0-D3(BJ)": 0.98, "r²SCAN-D4": 0.88, "B2GP-PLYP-D3(BJ)": 1.01, "CCSD(T)": 0.94}, {"member": "e⁻ + S(NMe2)2 → S(NMe2) + NMe2⁻", "ωB97M-V": 1.6, "PBE0-D3(BJ)": 1.56, "r²SCAN-D4": 1.38, "B2GP-PLYP-D3(BJ)": 1.53, "CCSD(T)": 1.6}, {"member": "e⁻ + Se(NMe2)2 → Se(NMe2) + NMe2⁻", "ωB97M-V": 1.31, "PBE0-D3(BJ)": 1.3, "r²SCAN-D4": 1.14, "B2GP-PLYP-D3(BJ)": 1.31, "CCSD(T)": 1.39}, {"member": "e⁻ + Te(NMe2)2 → Te(NMe2) + NMe2⁻", "ωB97M-V": 1.26, "PBE0-D3(BJ)": 1.24, "r²SCAN-D4": 1.07, "B2GP-PLYP-D3(BJ)": 1.28, "CCSD(T)": 1.34}], "agreement": {"margin": 0.05, "all methods": {"on_each_member's_sign": {"agree": 29, "disagree": 0}, "on_each_pair's_order": {"agree": 346, "disagree": 38, "too_close_to_tell": 22}}, "PBE0-D3(BJ) against ωB97M-V": {"on_each_member's_sign": {"agree": 29, "disagree": 0}, "on_each_pair's_order": {"agree": 368, "disagree": 10, "too_close_to_tell": 28}, "mean_difference": 0.0528, "mean_absolute_difference_as_percent_of_the_mean_size": 4.5, "mean_absolute_difference_in_changes_between_members_as_percent_of_their_mean_size": 14.8}, "r²SCAN-D4 against ωB97M-V": {"on_each_member's_sign": {"agree": 29, "disagree": 0}, "on_each_pair's_order": {"agree": 355, "disagree": 29, "too_close_to_tell": 22}, "mean_difference": 0.0197, "mean_absolute_difference_as_percent_of_the_mean_size": 8.1, "mean_absolute_difference_in_changes_between_members_as_percent_of_their_mean_size": 25.4}, "B2GP-PLYP-D3(BJ) against ωB97M-V": {"on_each_member's_sign": {"agree": 29, "disagree": 0}, "on_each_pair's_order": {"agree": 370, "disagree": 14, "too_close_to_tell": 22}, "mean_difference": 0.099, "mean_absolute_difference_as_percent_of_the_mean_size": 7.0, "mean_absolute_difference_in_changes_between_members_as_percent_of_their_mean_size": 20.2}, "CCSD(T) against ωB97M-V": {"on_each_member's_sign": {"agree": 27, "disagree": 0}, "on_each_pair's_order": {"agree": 326, "disagree": 7, "too_close_to_tell": 18}, "mean_difference": 0.117, "mean_absolute_difference_as_percent_of_the_mean_size": 5.7, "mean_absolute_difference_in_changes_between_members_as_percent_of_their_mean_size": 14.4}}}, {"quantity": "the threshold at 0 K of dissociative ionisation, in eV", "methods_and_checks": ["A threshold is the least energy that an electron has to bring for the parts at rest, with no barrier or resonance calculated, and a negative one means that the step gives out energy. Single points in PySCF, in a triple-zeta basis with diffuse functions (quadruple zeta for CCSD(T)), on ωB97X-D3(BJ) structures, with a shared spin–orbit shift and, unless the value is vertical, zero-point energy. A member may never have been made. Each ion has the lowest form that any start reached. Other isomers weren't searched for, and may lie lower. The check that follows covers only the members that are marked as within it. On 16 measured thresholds of dissociative ionisation (of halomethanes, three hydrides and three carbonyls), ωB97M-V is off by a mean of 0.25 eV (2.1%), which passes the limit of 3% that was set beforehand, as do its trends."], "members": [{"member": "e⁻ + Mg(NMe2)2 → Mg(NMe2)⁺ + NMe2 + 2 e⁻", "note": "In ωB97M-V the form found of Mg(NMe2)⁺ lies 0.06 eV above Mg and NMe2⁺ (rearranged), so it's at best metastable, and a loose complex of those would be lower. The singlet of Mg(NMe2)⁺ lies too close to its triplet to be sure of its spin.", "ωB97M-V": 9.75, "PBE0-D3(BJ)": 9.41, "r²SCAN-D4": 9.27, "B2GP-PLYP-D3(BJ)": 9.71, "CCSD(T)": 9.95}, {"member": "e⁻ + Ti(NMe2)2 → Ti(NMe2)⁺ + NMe2 + 2 e⁻", "note": "ωB97M-V is 0.45 eV from CCSD(T) for this value, so the main value is unsure. In B2GP-PLYP-D3(BJ), Ti(NMe2)⁺ slid away from the electronic state that it started in.", "ωB97M-V": 9.26, "PBE0-D3(BJ)": 9.32, "r²SCAN-D4": 9.34, "B2GP-PLYP-D3(BJ)": 9.51, "CCSD(T)": 9.72}, {"member": "e⁻ + Zr(NMe2)2 → Zr(NMe2)⁺ (rearranged) + NMe2 + 2 e⁻", "note": "Zr(NMe2)⁺ has 1 new Zr–C contact at a bonding distance (2.59 Å) and 1 new Zr–H contact at a bonding distance (2.32 Å). So this value isn't comparable with an intact ion's. The methods disagree on the spin of Zr(NMe2)2: the triplet is lower in r²SCAN-D4, by up to 0.03 eV. The relaxed Zr(NMe2)2 is taken as the singlet in every method. In ωB97M-V, Zr(NMe2)2 is a mixture of spins (⟨S²⟩ is 0.52, against 0.00 for a pure singlet), and no energy is corrected for that.", "ωB97M-V": 9.49, "PBE0-D3(BJ)": 9.36, "r²SCAN-D4": 9.32, "B2GP-PLYP-D3(BJ)": 9.52, "CCSD(T)": 9.71}, {"member": "e⁻ + Hf(NMe2)2 → Hf(NMe2)⁺ + NMe2 + 2 e⁻", "note": "In the reference determinant of CCSD(T), Hf(NMe2)⁺ is a mixture of spins (⟨S²⟩ is 0.42, against 0.00 for a pure singlet), which makes CCSD(T) less sure.", "ωB97M-V": 9.78, "PBE0-D3(BJ)": 9.71, "r²SCAN-D4": 9.57, "B2GP-PLYP-D3(BJ)": 9.82, "CCSD(T)": 9.99}, {"member": "e⁻ + V(NMe2)2 → V(NMe2)⁺ + NMe2 + 2 e⁻", "note": "ωB97M-V is 0.39 eV from CCSD(T) for this value, so the main value is unsure.", "ωB97M-V": 9.24, "PBE0-D3(BJ)": 9.24, "r²SCAN-D4": 9.3, "B2GP-PLYP-D3(BJ)": 9.33, "CCSD(T)": 9.62}, {"member": "e⁻ + Nb(NMe2)2 → Nb(NMe2)⁺ + NMe2 + 2 e⁻", "ωB97M-V": 9.48, "PBE0-D3(BJ)": 9.5, "r²SCAN-D4": 9.49, "B2GP-PLYP-D3(BJ)": 9.65, "CCSD(T)": 9.77}, {"member": "e⁻ + Ta(NMe2)2 → Ta(NMe2)⁺ + NMe2 + 2 e⁻", "note": "The doublet of Ta(NMe2)⁺ lies too close to its quartet to be sure of its spin.", "ωB97M-V": 10.54, "PBE0-D3(BJ)": 10.18, "r²SCAN-D4": 10.06, "B2GP-PLYP-D3(BJ)": 10.59, "CCSD(T)": 10.66}, {"member": "e⁻ + Mo(NMe2)2 → Mo(NMe2)⁺ + NMe2 + 2 e⁻", "ωB97M-V": 9.25, "PBE0-D3(BJ)": 9.18, "r²SCAN-D4": 9.09, "B2GP-PLYP-D3(BJ)": 9.46, "CCSD(T)": 9.43}, {"member": "e⁻ + Ru(NMe2)2 → Ru(NMe2)⁺ + NMe2 + 2 e⁻", "note": "The methods disagree on the spin of Ru(NMe2)⁺: the triplet is lower in ωB97M-V, by up to 0.07 eV. The relaxed Ru(NMe2)⁺ is taken as the quintet in every method. The singlet of Ru(NMe2)⁺ lies too close to its quintet to be sure of its spin.", "ωB97M-V": 9.53, "PBE0-D3(BJ)": 9.48, "r²SCAN-D4": 9.59, "B2GP-PLYP-D3(BJ)": 9.8, "CCSD(T)": 9.86}, {"member": "e⁻ + Co(NMe2)2 → Co(NMe2)⁺ + NMe2 + 2 e⁻", "note": "ωB97M-V is 0.36 eV from CCSD(T) for this value, so the main value is unsure.", "ωB97M-V": 9.59, "PBE0-D3(BJ)": 9.55, "r²SCAN-D4": 9.55, "B2GP-PLYP-D3(BJ)": 9.4, "CCSD(T)": 9.96}, {"member": "e⁻ + Rh(NMe2)2 → Rh(NMe2)⁺ + NMe2 + 2 e⁻", "note": "ωB97M-V is 0.56 eV from CCSD(T) for this value, so the main value is unsure. CCSD(T) is unsure, since its triples move it by 0.74 eV for this value. Its own record has more doubts.", "ωB97M-V": 9.24, "PBE0-D3(BJ)": 9.27, "r²SCAN-D4": 9.45, "B2GP-PLYP-D3(BJ)": 9.66, "CCSD(T)": 9.8}, {"member": "e⁻ + Ir(NMe2)2 → Ir(NMe2)⁺ + NMe2 + 2 e⁻", "note": "The quartet of Ir(NMe2)⁺ lies too close to its doublet to be sure of its spin. In the reference determinant of CCSD(T), Ir(NMe2)⁺ is a mixture of spins (⟨S²⟩ is 0.97, against 0.75 for a pure doublet), which makes CCSD(T) less sure.", "ωB97M-V": 10.57, "PBE0-D3(BJ)": 10.61, "r²SCAN-D4": 10.65, "B2GP-PLYP-D3(BJ)": 10.69, "CCSD(T)": 10.8}, {"member": "e⁻ + Ni(NMe2)2 → Ni(NMe2)⁺ + NMe2 + 2 e⁻", "note": "The methods disagree on the spin of Ni(NMe2)2: the singlet is lower in r²SCAN-D4, by up to 0.10 eV. The relaxed Ni(NMe2)2 is taken as the triplet in every method.", "ωB97M-V": 9.5, "PBE0-D3(BJ)": 9.55, "r²SCAN-D4": 9.8, "B2GP-PLYP-D3(BJ)": 9.17, "CCSD(T)": 9.85}, {"member": "e⁻ + Cu(NMe2)2 → Cu(NMe2)⁺ + NMe2 + 2 e⁻", "note": "Cu(NMe2)⁺ keeps 1 imaginary mode, of up to 76i cm⁻¹, which pushing the atoms that way didn't remove.", "ωB97M-V": 9.13, "PBE0-D3(BJ)": 9.31, "r²SCAN-D4": 9.75, "B2GP-PLYP-D3(BJ)": 8.65}, {"member": "e⁻ + Zn(NMe2)2 → Zn(NMe2)⁺ + NMe2 + 2 e⁻", "note": "In ωB97M-V the form found of Zn(NMe2)⁺ lies 1.19 eV above Zn and NMe2⁺ (rearranged), so it's at best metastable, and a loose complex of those would be lower.", "ωB97M-V": 10.24, "PBE0-D3(BJ)": 9.95, "r²SCAN-D4": 9.89, "B2GP-PLYP-D3(BJ)": 10.23}, {"member": "e⁻ + B(NMe2)2 → B(NMe2)⁺ + NMe2 + 2 e⁻", "ωB97M-V": 11.58, "PBE0-D3(BJ)": 11.62, "r²SCAN-D4": 11.44, "B2GP-PLYP-D3(BJ)": 11.54, "CCSD(T)": 11.64}, {"member": "e⁻ + Al(NMe2)2 → Al(NMe2)⁺ + NMe2 + 2 e⁻", "note": "ωB97M-V is 0.42 eV from CCSD(T) for this value, so the main value is unsure.", "ωB97M-V": 9.5, "PBE0-D3(BJ)": 9.67, "r²SCAN-D4": 9.77, "B2GP-PLYP-D3(BJ)": 9.8, "CCSD(T)": 9.92}, {"member": "e⁻ + Ga(NMe2)2 → Ga(NMe2)⁺ + NMe2 + 2 e⁻", "ωB97M-V": 8.32, "PBE0-D3(BJ)": 8.29, "r²SCAN-D4": 8.36, "B2GP-PLYP-D3(BJ)": 8.5, "CCSD(T)": 8.62}, {"member": "e⁻ + In(NMe2)2 → In(NMe2)⁺ + NMe2 + 2 e⁻", "ωB97M-V": 7.44, "PBE0-D3(BJ)": 7.34, "r²SCAN-D4": 7.43, "B2GP-PLYP-D3(BJ)": 7.45, "CCSD(T)": 7.6}, {"member": "e⁻ + Si(NMe2)2 → Si(NMe2)⁺ + NMe2 + 2 e⁻", "ωB97M-V": 9.83, "PBE0-D3(BJ)": 9.91, "r²SCAN-D4": 9.84, "B2GP-PLYP-D3(BJ)": 9.87, "CCSD(T)": 9.99}, {"member": "e⁻ + Ge(NMe2)2 → Ge(NMe2)⁺ + NMe2 + 2 e⁻", "ωB97M-V": 9.27, "PBE0-D3(BJ)": 9.27, "r²SCAN-D4": 9.26, "B2GP-PLYP-D3(BJ)": 9.32, "CCSD(T)": 9.41}, {"member": "e⁻ + Sn(NMe2)2 → Sn(NMe2)⁺ + NMe2 + 2 e⁻", "ωB97M-V": 8.84, "PBE0-D3(BJ)": 8.76, "r²SCAN-D4": 8.75, "B2GP-PLYP-D3(BJ)": 8.82, "CCSD(T)": 8.93}, {"member": "e⁻ + P(NMe2)2 → P(NMe2)⁺ + NMe2 + 2 e⁻", "ωB97M-V": 9.6, "PBE0-D3(BJ)": 9.61, "r²SCAN-D4": 9.45, "B2GP-PLYP-D3(BJ)": 9.53, "CCSD(T)": 9.59}, {"member": "e⁻ + As(NMe2)2 → As(NMe2)⁺ + NMe2 + 2 e⁻", "note": "In the reference determinant of B2GP-PLYP-D3(BJ), As(NMe2)⁺ is a mixture of spins (⟨S²⟩ is 0.91, against 0.75 for a pure doublet), which makes B2GP-PLYP-D3(BJ) less sure.", "ωB97M-V": 9.16, "PBE0-D3(BJ)": 9.15, "r²SCAN-D4": 9.03, "B2GP-PLYP-D3(BJ)": 9.18, "CCSD(T)": 9.17}, {"member": "e⁻ + Sb(NMe2)2 → Sb(NMe2)⁺ + NMe2 + 2 e⁻", "note": "In the reference determinant of B2GP-PLYP-D3(BJ), Sb(NMe2)⁺ is a mixture of spins (⟨S²⟩ is 1.03, against 0.75 for a pure doublet), which makes B2GP-PLYP-D3(BJ) less sure.", "ωB97M-V": 8.92, "PBE0-D3(BJ)": 8.84, "r²SCAN-D4": 8.73, "B2GP-PLYP-D3(BJ)": 8.94, "CCSD(T)": 8.89}, {"member": "e⁻ + Bi(NMe2)2 → Bi(NMe2)⁺ + NMe2 + 2 e⁻", "note": "In the reference determinant of CCSD(T), Bi(NMe2)⁺ is a mixture of spins (⟨S²⟩ is 0.95, against 0.75 for a pure doublet), which makes CCSD(T) and B2GP-PLYP-D3(BJ) less sure.", "ωB97M-V": 8.32, "PBE0-D3(BJ)": 8.22, "r²SCAN-D4": 8.11, "B2GP-PLYP-D3(BJ)": 8.41, "CCSD(T)": 8.25}, {"member": "e⁻ + S(NMe2)2 → S(NMe2)⁺ + NMe2 + 2 e⁻", "ωB97M-V": 9.77, "PBE0-D3(BJ)": 9.8, "r²SCAN-D4": 9.6, "B2GP-PLYP-D3(BJ)": 9.69, "CCSD(T)": 9.74}, {"member": "e⁻ + Se(NMe2)2 → Se(NMe2)⁺ + NMe2 + 2 e⁻", "ωB97M-V": 9.53, "PBE0-D3(BJ)": 9.5, "r²SCAN-D4": 9.31, "B2GP-PLYP-D3(BJ)": 9.42, "CCSD(T)": 9.49}, {"member": "e⁻ + Te(NMe2)2 → Te(NMe2)⁺ + NMe2 + 2 e⁻", "note": "In ωB97M-V, Te(NMe2)⁺ is a mixture of spins (⟨S²⟩ is 0.24, against 0.00 for a pure singlet), and no energy is corrected for that.", "ωB97M-V": 9.25, "PBE0-D3(BJ)": 9.13, "r²SCAN-D4": 8.92, "B2GP-PLYP-D3(BJ)": 9.15, "CCSD(T)": 9.19}], "agreement": {"margin": 0.05, "all methods": {"on_each_member's_sign": {"agree": 29, "disagree": 0}, "on_each_pair's_order": {"agree": 284, "disagree": 69, "too_close_to_tell": 53}}, "PBE0-D3(BJ) against ωB97M-V": {"on_each_member's_sign": {"agree": 29, "disagree": 0}, "on_each_pair's_order": {"agree": 343, "disagree": 12, "too_close_to_tell": 51}, "mean_difference": -0.041, "mean_absolute_difference_as_percent_of_the_mean_size": 1.0, "mean_absolute_difference_in_changes_between_members_as_percent_of_their_mean_size": 17.1}, "r²SCAN-D4 against ωB97M-V": {"on_each_member's_sign": {"agree": 29, "disagree": 0}, "on_each_pair's_order": {"agree": 311, "disagree": 35, "too_close_to_tell": 60}, "mean_difference": -0.0621, "mean_absolute_difference_as_percent_of_the_mean_size": 1.9, "mean_absolute_difference_in_changes_between_members_as_percent_of_their_mean_size": 32.8}, "B2GP-PLYP-D3(BJ) against ωB97M-V": {"on_each_member's_sign": {"agree": 29, "disagree": 0}, "on_each_pair's_order": {"agree": 329, "disagree": 25, "too_close_to_tell": 52}, "mean_difference": 0.0307, "mean_absolute_difference_as_percent_of_the_mean_size": 1.4, "mean_absolute_difference_in_changes_between_members_as_percent_of_their_mean_size": 25.5}, "CCSD(T) against ωB97M-V": {"on_each_member's_sign": {"agree": 27, "disagree": 0}, "on_each_pair's_order": {"agree": 282, "disagree": 16, "too_close_to_tell": 53}, "mean_difference": 0.185, "mean_absolute_difference_as_percent_of_the_mean_size": 2.2, "mean_absolute_difference_in_changes_between_members_as_percent_of_their_mean_size": 25.9}}}, {"quantity": "the threshold at 0 K of dissociative attachment, with the electron on what remains, in eV", "methods_and_checks": ["A threshold is the least energy that an electron has to bring for the parts at rest, with no barrier or resonance calculated, and a negative one means that the step gives out energy. Single points in PySCF, in a triple-zeta basis with diffuse functions (quadruple zeta for CCSD(T)), on ωB97X-D3(BJ) structures, with a shared spin–orbit shift and, unless the value is vertical, zero-point energy. A member may never have been made. Each ion has the lowest form that any start reached. Other isomers weren't searched for, and may lie lower. Thresholds of attachment aren't checked against measurements."], "members": [{"member": "e⁻ + Mg(NMe2)2 → Mg(NMe2)⁻ + NMe2", "ωB97M-V": 1.69, "PBE0-D3(BJ)": 1.49, "r²SCAN-D4": 1.48, "B2GP-PLYP-D3(BJ)": 1.76, "CCSD(T)": 1.75}, {"member": "e⁻ + Ti(NMe2)2 → Ti(NMe2)⁻ + NMe2", "ωB97M-V": 2.69, "PBE0-D3(BJ)": 2.86, "r²SCAN-D4": 3.0, "B2GP-PLYP-D3(BJ)": 2.93, "CCSD(T)": 2.94}, {"member": "e⁻ + Zr(NMe2)2 → Zr(NMe2)⁻ + NMe2", "note": "The methods disagree on the spin of Zr(NMe2)2: the triplet is lower in r²SCAN-D4, by up to 0.03 eV. The relaxed Zr(NMe2)2 is taken as the singlet in every method. In ωB97M-V, Zr(NMe2)2 is a mixture of spins (⟨S²⟩ is 0.52, against 0.00 for a pure singlet), and no energy is corrected for that. Its own record has more doubts.", "ωB97M-V": 3.33, "PBE0-D3(BJ)": 3.3, "r²SCAN-D4": 3.25, "B2GP-PLYP-D3(BJ)": 3.53, "CCSD(T)": 3.42}, {"member": "e⁻ + V(NMe2)2 → V(NMe2)⁻ + NMe2", "ωB97M-V": 2.51, "PBE0-D3(BJ)": 2.63, "r²SCAN-D4": 2.74, "B2GP-PLYP-D3(BJ)": 2.71, "CCSD(T)": 2.77}, {"member": "e⁻ + Nb(NMe2)2 → Nb(NMe2)⁻ + NMe2", "note": "In the reference determinant of B2GP-PLYP-D3(BJ), Nb(NMe2)⁻ is a mixture of spins (⟨S²⟩ is 4.11, against 3.75 for a pure quartet), which makes B2GP-PLYP-D3(BJ) less sure.", "ωB97M-V": 2.94, "PBE0-D3(BJ)": 3.07, "r²SCAN-D4": 3.03, "B2GP-PLYP-D3(BJ)": 3.23, "CCSD(T)": 3.05}, {"member": "e⁻ + Ta(NMe2)2 → Ta(NMe2)⁻ + NMe2", "ωB97M-V": 3.72, "PBE0-D3(BJ)": 3.57, "r²SCAN-D4": 3.48, "B2GP-PLYP-D3(BJ)": 4.0, "CCSD(T)": 3.76}, {"member": "e⁻ + Mo(NMe2)2 → Mo(NMe2)⁻ + NMe2", "note": "In the reference determinant of B2GP-PLYP-D3(BJ), Mo(NMe2)⁻ is a mixture of spins (⟨S²⟩ is 6.49, against 6.00 for a pure quintet), which makes B2GP-PLYP-D3(BJ) less sure.", "ωB97M-V": 2.46, "PBE0-D3(BJ)": 2.68, "r²SCAN-D4": 2.63, "B2GP-PLYP-D3(BJ)": 2.81, "CCSD(T)": 2.66}, {"member": "e⁻ + Ru(NMe2)2 → Ru(NMe2)⁻ + NMe2", "note": "In ωB97M-V, Ru(NMe2)⁻ is a mixture of spins (⟨S²⟩ is 2.46, against 2.00 for a pure triplet), and no energy is corrected for that.", "ωB97M-V": 2.1, "PBE0-D3(BJ)": 2.2, "r²SCAN-D4": 2.21, "B2GP-PLYP-D3(BJ)": 2.44, "CCSD(T)": 2.29}, {"member": "e⁻ + Co(NMe2)2 → Co(NMe2)⁻ + NMe2", "ωB97M-V": 1.95, "PBE0-D3(BJ)": 2.01, "r²SCAN-D4": 1.95, "B2GP-PLYP-D3(BJ)": 2.11, "CCSD(T)": 2.13}, {"member": "e⁻ + Rh(NMe2)2 → Rh(NMe2)⁻ + NMe2", "note": "In ωB97M-V, Rh(NMe2)⁻ is a mixture of spins (⟨S²⟩ is 1.12, against 0.75 for a pure doublet), and no energy is corrected for that.", "ωB97M-V": 1.89, "PBE0-D3(BJ)": 1.95, "r²SCAN-D4": 1.97, "B2GP-PLYP-D3(BJ)": 2.31, "CCSD(T)": 2.16}, {"member": "e⁻ + Ir(NMe2)2 → Ir(NMe2)⁻ + NMe2", "note": "In the reference determinant of B2GP-PLYP-D3(BJ), Ir(NMe2)⁻ is a mixture of spins (⟨S²⟩ is 1.08, against 0.75 for a pure doublet), which makes B2GP-PLYP-D3(BJ) less sure.", "ωB97M-V": 2.47, "PBE0-D3(BJ)": 2.52, "r²SCAN-D4": 2.54, "B2GP-PLYP-D3(BJ)": 2.78, "CCSD(T)": 2.58}, {"member": "e⁻ + Ni(NMe2)2 → Ni(NMe2)⁻ + NMe2", "note": "The methods disagree on the spin of Ni(NMe2)2: the singlet is lower in r²SCAN-D4, by up to 0.10 eV. The relaxed Ni(NMe2)2 is taken as the triplet in every method. The methods disagree on the spin of Ni(NMe2)⁻: the singlet is lower in B2GP-PLYP-D3(BJ), by up to 0.52 eV. The relaxed Ni(NMe2)⁻ is taken as the triplet in every method.", "ωB97M-V": 2.02, "PBE0-D3(BJ)": 2.01, "r²SCAN-D4": 2.08, "B2GP-PLYP-D3(BJ)": 2.33, "CCSD(T)": 2.19}, {"member": "e⁻ + Cu(NMe2)2 → Cu(NMe2)⁻ + NMe2", "ωB97M-V": 1.65, "PBE0-D3(BJ)": 1.78, "r²SCAN-D4": 2.03, "B2GP-PLYP-D3(BJ)": 1.08}, {"member": "e⁻ + Zn(NMe2)2 → Zn(NMe2)⁻ + NMe2", "ωB97M-V": 1.55, "PBE0-D3(BJ)": 1.46, "r²SCAN-D4": 1.38, "B2GP-PLYP-D3(BJ)": 1.63}, {"member": "e⁻ + In(NMe2)2 → In(NMe2)⁻ + NMe2", "ωB97M-V": 0.47, "PBE0-D3(BJ)": 0.36, "r²SCAN-D4": 0.36, "B2GP-PLYP-D3(BJ)": 0.49, "CCSD(T)": 0.51}, {"member": "e⁻ + Si(NMe2)2 → Si(NMe2)⁻ + NMe2", "note": "The singlet of Si(NMe2)⁻ lies too close to its triplet to be sure of its spin.", "ωB97M-V": 3.54, "PBE0-D3(BJ)": 3.14, "r²SCAN-D4": 2.96, "B2GP-PLYP-D3(BJ)": 3.45, "CCSD(T)": 3.45}, {"member": "e⁻ + Ge(NMe2)2 → Ge(NMe2)⁻ + NMe2", "note": "The singlet of Ge(NMe2)⁻ lies too close to its triplet to be sure of its spin.", "ωB97M-V": 2.61, "PBE0-D3(BJ)": 2.38, "r²SCAN-D4": 2.24, "B2GP-PLYP-D3(BJ)": 2.68, "CCSD(T)": 2.65}, {"member": "e⁻ + Sn(NMe2)2 → Sn(NMe2)⁻ + NMe2", "ωB97M-V": 1.89, "PBE0-D3(BJ)": 1.7, "r²SCAN-D4": 1.58, "B2GP-PLYP-D3(BJ)": 1.99, "CCSD(T)": 1.96}, {"member": "e⁻ + P(NMe2)2 → P(NMe2)⁻ + NMe2", "ωB97M-V": 2.15, "PBE0-D3(BJ)": 2.09, "r²SCAN-D4": 1.95, "B2GP-PLYP-D3(BJ)": 2.17, "CCSD(T)": 2.12}, {"member": "e⁻ + As(NMe2)2 → As(NMe2)⁻ + NMe2", "ωB97M-V": 1.49, "PBE0-D3(BJ)": 1.47, "r²SCAN-D4": 1.36, "B2GP-PLYP-D3(BJ)": 1.57, "CCSD(T)": 1.52}, {"member": "e⁻ + Sb(NMe2)2 → Sb(NMe2)⁻ + NMe2", "ωB97M-V": 1.01, "PBE0-D3(BJ)": 0.99, "r²SCAN-D4": 0.9, "B2GP-PLYP-D3(BJ)": 1.11, "CCSD(T)": 1.05}, {"member": "e⁻ + Bi(NMe2)2 → Bi(NMe2)⁻ + NMe2", "ωB97M-V": 0.32, "PBE0-D3(BJ)": 0.33, "r²SCAN-D4": 0.26, "B2GP-PLYP-D3(BJ)": 0.45, "CCSD(T)": 0.37}, {"member": "e⁻ + S(NMe2)2 → S(NMe2)⁻ + NMe2", "ωB97M-V": 0.91, "PBE0-D3(BJ)": 0.93, "r²SCAN-D4": 0.73, "B2GP-PLYP-D3(BJ)": 0.9, "CCSD(T)": 0.88}, {"member": "e⁻ + Se(NMe2)2 → Se(NMe2)⁻ + NMe2", "ωB97M-V": 0.38, "PBE0-D3(BJ)": 0.39, "r²SCAN-D4": 0.21, "B2GP-PLYP-D3(BJ)": 0.42, "CCSD(T)": 0.41}, {"member": "e⁻ + Te(NMe2)2 → Te(NMe2)⁻ + NMe2", "ωB97M-V": 0.12, "PBE0-D3(BJ)": 0.11, "r²SCAN-D4": -0.05, "B2GP-PLYP-D3(BJ)": 0.2, "CCSD(T)": 0.18}], "agreement": {"margin": 0.05, "all methods": {"on_each_member's_sign": {"agree": 24, "disagree": 0, "too_close_to_tell": 1}, "on_each_pair's_order": {"agree": 266, "disagree": 17, "too_close_to_tell": 17}}, "PBE0-D3(BJ) against ωB97M-V": {"on_each_member's_sign": {"agree": 25, "disagree": 0}, "on_each_pair's_order": {"agree": 283, "disagree": 5, "too_close_to_tell": 12}, "mean_difference": -0.0176, "mean_absolute_difference_as_percent_of_the_mean_size": 5.4, "mean_absolute_difference_in_changes_between_members_as_percent_of_their_mean_size": 13.8}, "r²SCAN-D4 against ωB97M-V": {"on_each_member's_sign": {"agree": 24, "disagree": 0, "too_close_to_tell": 1}, "on_each_pair's_order": {"agree": 275, "disagree": 10, "too_close_to_tell": 15}, "mean_difference": -0.0636, "mean_absolute_difference_as_percent_of_the_mean_size": 9.6, "mean_absolute_difference_in_changes_between_members_as_percent_of_their_mean_size": 21.6}, "B2GP-PLYP-D3(BJ) against ωB97M-V": {"on_each_member's_sign": {"agree": 25, "disagree": 0}, "on_each_pair's_order": {"agree": 281, "disagree": 8, "too_close_to_tell": 11}, "mean_difference": 0.129, "mean_absolute_difference_as_percent_of_the_mean_size": 9.5, "mean_absolute_difference_in_changes_between_members_as_percent_of_their_mean_size": 17.5}, "CCSD(T) against ωB97M-V": {"on_each_member's_sign": {"agree": 23, "disagree": 0}, "on_each_pair's_order": {"agree": 239, "disagree": 2, "too_close_to_tell": 12}, "mean_difference": 0.093, "mean_absolute_difference_as_percent_of_the_mean_size": 5.5, "mean_absolute_difference_in_changes_between_members_as_percent_of_their_mean_size": 9.2}}}]}